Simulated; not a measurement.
{"formula": "BaSrPdAl", "space_group": "R3m", "property": "plasma frequency and Fermi velocity", "method": {"name": "r²SCAN+rVV10", "program": "The DFT code and BoltzTraP2 26.3.1", "known_error": "In our tests on 28 metals, its plasma frequencies missed the measured ones by 13% in the median and were mostly too high, most of all in the magnets Fe and FeSn, at 1.7 and 2.6 times the measured."}, "notes": ["BoltzTraP2 interpolated the bands from 169 irreducible k-points. The sums over the Fermi surface are at 300 K, without spin–orbit coupling. The plasma frequency is Drude's, unscreened. All electrons are taken to have one mean free path λ, which isn't calculated. Correlations that make electrons heavier are left out.", "These are the figures of the magnetic order that is given, and can change much with that order."], "caution": "The crystal's structure or ground state is in some doubt; see the notes after the results.", "structure": {"cell": {"a": 4.41, "c": 25.624}, "sites": [["Ba", "3a", 0, 0, 0], ["Sr", "3a", 0, 0, 0.1744], ["Pd", "3a", 0, 0, 0.7581], ["Al", "3a", 0, 0, 0.4239]], "relaxed_in": "r²SCAN+rVV10", "starting_structure": "a calculated one from the Alexandria database"}, "values": {"plasma_frequency_eV": 3.01, "rms_fermi_velocity_1e5_m_per_s": 4.47, "resistivity_times_mean_free_path_1e-16_ohm_m2": 27.2, "lowest_plasma_frequency_eV": 2.13, "highest_plasma_frequency_eV": 3.37, "resistivity_times_mean_free_path_along_best_axis_1e-16_ohm_m2": 22.5, "resistivity_times_mean_free_path_along_worst_axis_1e-16_ohm_m2": 46.9, "spin_polarisation_of_current_percent": -35}, "ground_state": {"method": "r²SCAN+rVV10", "program": "dft", "energy_above_hull_meV_per_atom": 52, "magnetic_order": "ferromagnetic", "kind_of_order_is_decided_in_this_method": false}, "notes_on_the_results": {"notes": ["The plasma frequency is 3.37 eV in the ab plane and 2.13 along c, with a root mean square of 3.01.", "The resistivity times λ is 22.5 × 10⁻¹⁶ Ω m² in the ab plane and 46.9 along c, with a harmonic mean of 27.2.", "The mean plasma frequency is 1.71 eV for the majority spin and 2.48 eV for the minority spin, which add in squares. In these sums the two spins have 0.19 and 0.43 states per eV and atom, with root-mean-square velocities of 4.55 and 4.43 × 10⁵ m/s. With one relaxation time, the current's spin polarisation is 35%, in favour of the minority spin.", "The remaining notes are on the crystal's structure and ground state.", "The magnetic order is undecided, since no order with opposed spins was tried. DFT often gives a metal weak moments that the real one lacks, so this one's may not be real."]}, "run_times": {"this_property": ["r²SCAN+rVV10 single point with band energies, 3 runs (4 atoms, 1,728 k-points, spin-polarised): from 33 s (bands at 66 k-points) to 48 s (bands at 320 k-points) on 16 vCPUs (AMD EPYC), summing to 2.0 min.", "BoltzTraP2, band interpolation and Boltzmann transport, 2 runs (4 atoms, 7 bands): 7 s (66 irreducible k-points) and 9 s (169 irreducible k-points) on 4 vCPUs (AMD EPYC).", "Together these used 33 vCPU-minutes."]}}